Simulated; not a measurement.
{"formula": "Mg6IrAu5", "space_group": "Cmmm", "property": "relaxed structure and formation energy", "method": {"name": "r²SCAN", "program": "dft", "known_error": "On alloys and other crystals with few anions or none in our tests, it missed measured formation enthalpies by 0.05 eV per atom and volumes by 1.5% on average. Its competing phases and elements may have used any of our builds. Put on one zero, their energies agreed within 0.13 meV per atom in nine of ten, but about one magnetic run in fifty ended in another state."}, "notes": ["The values with spin–orbit coupling rest on a further run, with no atom moved. All the others leave it out.", "The hull is built from a list of measured and predicted phases of these elements, in the same method. Most of those were relaxed by a learned potential and then loosely by DFT, which in a few left the potential's cell as it was.", "In our tests the cohesive energies of 22 transition metals missed by 0.4 eV per atom on average, and a compound carries its elements' errors in proportion.", "The states at the Fermi level are averaged over about 0.1 eV.", "A label such as Mg1 counts that element's sites, in the structure's order.", "The formation energy is relative to hcp Mg, fcc Ir and fcc Au.", "Our list of phases has no other structure of this formula, so none was compared."], "values": {"formation_energy_eV_per_atom": -0.556, "energy_above_hull_meV_per_atom": 20, "cohesive_energy_eV_per_atom": 3.43, "band_gap_eV": 0.0, "states_at_fermi_level_per_eV_per_atom": 0.31, "unenhanced_sommerfeld_coefficient_mJ_per_K2_per_mol_of_atoms": 0.74, "density_g_per_cm3": 10.79, "volume_Å3_per_atom": 16.96, "magnetic_order": "none", "formation_energy_with_spin_orbit_eV_per_atom": -0.557, "band_gap_with_spin_orbit_eV": 0.0, "states_at_fermi_level_with_spin_orbit_per_eV_per_atom": 0.32, "dimensions_of_bonding": 3, "is_polar": false, "nearest_neighbours_Å": {"Mg–Ir": 2.74, "Mg–Au": 2.77}, "neighbours": {"Mg1": "6 Au (2 at 2.77, 2 at 2.83 and 2 at 2.88 Å), 2 Ir at 2.78 Å and 6 Mg (1 at 3.04, 1 at 3.21 and 4 at 3.25 Å)", "Mg2": "1 Ir at 2.74 Å, 7 Au at 2.78 to 2.86 Å and 4 Mg (1 at 3.05, 1 at 3.20 and 2 at 3.25 Å)", "Ir": "8 Mg (4 at 2.74 and 4 at 2.78 Å) and 2 Au at 3.12 Å", "Au1": "8 Mg (4 at 2.78 and 4 at 2.83 Å) and 2 Ir at 3.12 Å", "Au2": "8 Mg (2 at 2.77, 4 at 2.78 and 2 at 2.86 Å), 4 Au (2 at 3.13 and 2 at 3.32 Å) and 2 Ir at 3.28 Å", "Au3": "8 Mg (4 at 2.82, 2 at 2.83 and 2 at 2.88 Å) and 4 Au (2 at 3.13 and 2 at 3.21 Å)"}, "lowest_mixture_of_other_formulas": [{"formula": "MgAu", "space_group": "Pm-3m", "share_of_atoms": 0.667, "formation_energy_eV_per_atom": -0.61, "structure_is_from": "the Materials Project"}, {"formula": "Mg2IrAu", "space_group": "P4/mmm", "share_of_atoms": 0.333, "formation_energy_eV_per_atom": -0.508, "structure_is_from": "Alexandria"}], "energy_above_that_mixture_meV_per_atom": 20}, "structure": {"cell": {"a": 4.65, "b": 14.008, "c": 6.25}, "sites": [["Mg", "4k", 0, 0, 0.2432], ["Mg", "8n", 0, 0.3379, 0.2441], ["Ir", "2b", 0.5, 0, 0], ["Au", "2c", 0.5, 0, 0.5], ["Au", "4i", 0, 0.1652, 0], ["Au", "4j", 0, 0.171, 0.5]], "relaxed_in": "r²SCAN", "before_relaxation": {"source": "a calculated one from the Alexandria database", "space_group": "Cmmm", "cell": {"a": 4.563, "b": 13.717, "c": 6.699}, "sites": [["Mg", "4k", 0, 0, 0.2417], ["Mg", "8n", 0, 0.3377, 0.2437], ["Ir", "2b", 0.5, 0, 0], ["Au", "2c", 0.5, 0, 0.5], ["Au", "4i", 0, 0.1658, 0], ["Au", "4j", 0, 0.1698, 0.5]]}}, "notes_on_the_results": {"notes": ["DFT reaches this structure both by itself and after a learned potential has taken the relaxation's first steps. No distortion of lower symmetry was looked for, except any that an order of spins or orbitals brings, so the crystal may be unstable against one.", "No lower state came from starting with parallel or opposed spins."]}, "run_times": {"relaxation_and_ground_state": ["The learned potential PET-MAD, first guess at the structure, which DFT may not use (12 atoms): 13 s on 4 vCPUs (AMD EPYC).", "r²SCAN single point, 8 runs (12 atoms): from 13 s (160 k-points, light settings) to 29 s (432 k-points) on 4 vCPUs (AMD EPYC), summing to 2.8 min.", "r²SCAN single point, 4 runs (24 atoms, spin-polarised, light settings): from 17 s (80 k-points) to 27 s (96 k-points) on 16 vCPUs (AMD EPYC), summing to 89 s.", "r²SCAN relaxation (12 atoms, 200 k-points, 7 steps): 13 s on 16 vCPUs (Intel Xeon).", "r²SCAN relaxation (12 atoms, 72 k-points, 7 steps): 27 s on 4 vCPUs (AMD EPYC).", "r²SCAN single point with band energies (12 atoms, 216 k-points, bands at 214 k-points): 13 s on 16 vCPUs (AMD EPYC).", "r²SCAN single point with density of states (12 atoms, 135 k-points, 1,080-point k-mesh for the density of states): 12 s on 16 vCPUs (AMD EPYC).", "r²SCAN+SOC single point with density of states (12 atoms, 135 k-points, 1,080-point k-mesh for the density of states): 41 s on 16 vCPUs (AMD EPYC).", "Together these used 59 vCPU-minutes."]}}